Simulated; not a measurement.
{"formula": "MgCdTe2", "space_group": "Amm2", "property": "piezoelectric response", "method": {"name": "r²SCAN+rVV10, from the Berry phases and stresses of strained cells, the Born charges and the vibrations at Γ, at 0 K, with the response to a field in r²SCAN", "program": "dft", "known_error": "In our tests of r²SCAN on three crystals like wurtzite, d₃₃ was 2 to 20% from the measured one, and a soft crystal's coefficients, or those whose electrons' and atoms' parts largely cancel, can be much further off."}, "notes": ["The coefficients are the independent ones of one domain, in Voigt's notation, with x along a and y in the plane of a and b. e is for a held strain, and d for a free crystal. Both change sign in the inverted crystal.", "The values leave out spin–orbit coupling.", "The remaining notes are on the crystal's structure and ground state.", "The gap in r²SCAN+rVV10 is typically 20 to 30% too narrow, by our tests.", "With spin–orbit coupling a gap in r²SCAN+rVV10 is usually too narrow, so it needn't be nearer the real one than the gap without."], "caution": "Some of these results are doubtful; see the notes after them.", "structure": {"cell": {"a": 4.646, "b": 9.172, "c": 12.755}, "sites": [["Mg", "2a", 0, 0, 0], ["Mg", "2a", 0, 0, 0.2619], ["Cd", "4e", 0.5, 0.246, 0.5106], ["Te", "2b", 0.5, 0, 0.3804], ["Te", "2b", 0.5, 0, 0.8739], ["Te", "4d", 0, 0.2512, 0.1382]], "relaxed_in": "r²SCAN+rVV10", "starting_structure": "a calculated one from the Alexandria database"}, "values": {"largest_longitudinal_e_C_per_m2": 0.05, "largest_longitudinal_d_pC_per_N": 2.2, "largest_shear_d_pC_per_N": 4.4, "size_of_hydrostatic_d_pC_per_N": 0.2, "largest_longitudinal_g_mV_m_per_N": 29.2, "largest_thickness_coupling_k2_percent": 0.1, "largest_shear_thickness_coupling_k2_percent": 0.3, "largest_clamped_film_e31f_C_per_m2": 0.05, "largest_harvesting_figure_GPa": 0.04, "e_C_per_m2": {"e15": 0.04, "e24": -0.05, "e31": 0.04, "e32": -0.03, "e33": 0.0}, "d_pC_per_N": {"d15": 3.6, "d24": -4.4, "d31": 1.0, "d32": -1.3, "d33": 0.1}, "elastic_constants_GPa": {"C11": 55.2, "C12": 13.0, "C13": 21.9, "C22": 34.6, "C23": 16.5, "C33": 27.3, "C44": 12.1, "C55": 12.3, "C66": 7.3}}, "ground_state": {"method": "r²SCAN+rVV10", "program": "dft", "energy_above_hull_meV_per_atom": 71, "magnetic_order": "none"}, "notes_on_the_results": {"notes": ["The longitudinal e is largest in size along (x, y, z) = (0.00, 0.82, 0.57), at −0.05 C/m². Of that, +0.34 comes from the electrons with the atoms held, and −0.39 from the atoms' shifts.", "A plate's most nearly longitudinal thickness vibration has a coupling k² of up to 0.1%, with the plate's normal along (x, y, z) = (0.00, 0.81, 0.58). Along it, the static permittivity with the cell held is 8.3, and the stiffness against stretching is 36 GPa. A shear thickness vibration's k² is up to 0.3%, with the normal along b. Its motion is along (x, y, z) = (0.00, 0.00, 1.00), with an e of 0.05 C/m² in size and a stiffness at zero field of 12.1 GPa. The static permittivity along that normal is 8.9.", "In a film that its substrate holds in the plane, the transverse coefficient e₃₁,f, which is the charge on its faces for a stretch in the plane, is up to 0.05 C/m² in size, with the film's normal along (x, y, z) = (0.00, 0.80, 0.59). With that normal, e₃₁,f is +0.05 C/m² for any stretch in the plane. Of the +0.05, −0.27 comes from the electrons with the atoms held, and +0.32 from the atoms' shifts. The harvesting figure e₃₁,f²/ε is under 0.1 GPa.", "In size, the largest longitudinal d is 2.2 pC/N, along (x, y, z) = (0.00, 0.82, 0.57). The largest voltage coefficient g of a plate with electrodes on its faces, which is d over the free crystal's permittivity, both along its normal, is 29.2 mV m/N, along (x, y, z) = (0.00, 0.80, 0.60). The largest shear coefficient of any cut is 4.4 pC/N in size, with the field along b, and the shear in a plane that contains the field. The hydrostatic coefficient, which is the polarisation that an equal pressure on all sides gives, is 0.2 pC/N in size. For a field along the polar axis, in whichever sense gives the larger result, the least of the three principal strain coefficients is −1.0 pC/N.", "No total e here reaches 0.1 C/m², and two programs' values can differ by 0.02 C/m², so e and the figures that follow from it are rough.", "The remaining notes are on the crystal's structure and ground state.", "Another structure of this formula, one from the Materials Project in space group R3m, lies 68 meV per atom below the crystal."]}, "run_times": {"this_property": ["r²SCAN+rVV10 finite-difference Γ-point phonons with their ground state (8 atoms, 54 k-points): 60 s on 16 vCPUs (AMD EPYC).", "r²SCAN DFPT permittivity and Born charges with their ground state (8 atoms, 54 k-points, further k-points of its own for the field's response): 40 s on 16 vCPUs (AMD EPYC).", "r²SCAN+rVV10 single point with Berry-phase polarisation, 7 runs (8 atoms, 175 k-points): 82 s to 1.9 min each on 4 vCPUs (AMD EPYC), summing to 12 min.", "Together these used 75 vCPU-minutes."]}}